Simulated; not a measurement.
{"material": "amorphous SiO₂/largely crystalline HfO₂ with an oxide layer of Pr, at 10.9×10¹⁴ cations/cm²", "family": "thinner and thicker dipole layers between amorphous silica and largely crystalline hafnia", "design": {"dopant": "Pr", "codopant": null, "share": 50, "cations": 12}, "added_cations_1e14_per_cm2": {"Pr": 10.88}, "method": "Learned potentials made this structure. NEP89 quenched the two films, and PET-MAD relaxed them, and then, with every mass set to 25 u, melted the middle of the stack at 5000 K, held it at 3200 K for 4.5 ps, cooled it to 1400 K in 9 ps and then to 100 K, and relaxed it. r²SCAN in our DFT code at 500 eV (PAW, Γ point, dipole correction) then relaxed it for up to 12 steps, towards 0.12 eV/Å. Atoms tagged 0 stayed where the potentials put them, and those tagged 2 moved as one body. The undoped stacks' and crystalline oxides' values were calculated beforehand in our DFT code, with the same PAW files. A threshold shift is the vacuum step of a blank, which is the same stack with a layer of HfO₂, less this stack's. The learned potential is poor for open 4f shells, so it melted La in place of Pr, and only the DFT relaxation tells the two apart. There Pr is trivalent, with its 4f electrons held in the core, so their levels are left out of the gap. The blank's layer has as many cations as this one. What HSE06 adds to the blank is taken from a blank with eight. No cell was tested for whether bonds still join the silica to the hafnia.", "check_against_measurements": "At this dose the method failed its check. With La, Al and Y, mean shifts from the blank were 0.37 V off, where predicting no shift gives 0.29, though the three came out in the measured order. From the stack with no layer, which wasn't the check's zero, they were 0.20 V off. The measured values were interpolated or scaled from other doses, and the other elements and quantities are unchecked at this one. No measured shift was compared for Pr.", "limits": "There is no silicon channel, gate metal or fixed charge, and the layer was put at the interface by hand. The potentials have no explicit long-range electrostatics. PET-MAD's energies favour large dipoles more than r²SCAN's do, so it probably exaggerates differences between layers. The slab's free faces can set its gap. The melt's height is fixed by an assumed volume for each oxide, which the added thickness mostly repeats.", "note": "This is one small glass. Its step scatters from glass to glass by 0.6 to 1.2 V, depending on the layer, so only the mean of many is a prediction. A state's shares are as our DFT code divides it among the atoms, and another division would give other shares.", "caution": "Some of these results are doubtful; see the notes after them.", "zero_of_the_shifts": "The blank only adds HfO₂ to HfO₂, which should shift nothing, yet its vacuum step lies 0.41 ± 0.05 V from that of the stack with no layer, for an unknown cause. So the zero of these shifts is unsure by about that much, and those from the blank were mostly more negative than the measured ones.", "threshold_shift_of_all_cells_V": {"mean": -0.858, "standard_error": 0.08, "cells": 127, "mean_from_the_stack_with_no_layer": -0.445}, "r2SCAN": {"vacuum_step_hafnia_less_silica_eV": -1.154, "slab_gap_eV": 3.33, "highest_filled_state_shares": {"O": 0.94, "Si": 0.0, "Hf": 0.05, "Pr": 0.0}, "lowest_empty_state_shares": {"O": 0.43, "Si": 0.0, "Hf": 0.56, "Pr": 0.0}, "threshold_shift_V": -0.729, "largest_force_left_eV_per_angstrom": 0.634, "dopants": {"Pr": {"effective_coordination_number": 6.06, "oxygen_bond_angstrom": 2.446, "share_of_its_oxygens_on_Si": 0.51, "share_of_its_oxygens_on_Hf": 0.56}}, "Si_O_Si_bridges": 38, "oxygens_on_one_Si": 20, "O_O_bonds": 0}, "structure_from_the_learned_potentials": {"cell_angstrom": [10.5, 10.5, 31.0], "elements": "O O O Si O O O Si Si Si O O O O Si O O O O O O O O O O Si Si O O O Si Si O Si O O Si O O O Si Si Si O Si O O Si O O O O O O O O Si O Si O O Si Si O Si O Si Si O Si O O O Hf O O Hf O O Hf O O O Hf O O Hf Hf Hf O O Hf Hf O O O Hf Hf O O O O O O O Hf O Hf Hf Hf O O O O O O O Hf O O Hf O O Hf O Hf O O O Hf Hf O Hf O O O O O O O O Hf Hf O O O Pr Pr O Pr Pr O O O O O Pr O Pr Pr Pr Pr O Pr Pr O O O Pr O O O O O", "tags": "100111011010110110000010100110101110001000001010011100100010110000110111221221111112122221112211212222122111121212221111221121111111212112222121111111111111111111111111111111", "positions_angstrom": [[9.352, 7.647, 11.289], [8.244, 7.063, 5.21], [1.873, 1.411, 7.029], [1.574, 3.11, 14.284], [4.446, 7.442, 13.701], [2.172, 6.182, 10.214], [1.326, 9.439, 7.298], [6.563, 5.893, 10.688], [9.826, 2.75, 9.617], [7.905, 9.722, 8.505], [5.024, 5.625, 10.652], [9.821, 8.393, 6.488], [7.332, 8.077, 15.069], [7.075, 5.468, 16.722], [4.308, 3.884, 6.418], [3.26, 3.622, 10.571], [6.89, 7.238, 11.588], [9.495, 9.501, 8.835], [7.973, 9.884, 5.294], [5.726, 4.216, 5.695], [7.394, 2.097, 5.562], [3.8, 10.243, 7.523], [5.86, 3.015, 10.037], [7.485, 3.846, 7.611], [7.381, 5.94, 9.282], [7.238, 3.66, 5.998], [0.405, 1.994, 6.778], [0.651, 2.721, 10.549], [6.938, 2.215, 12.48], [1.698, 5.361, 7.765], [8.739, 8.433, 15.949], [2.68, 9.256, 8.146], [7.362, 4.609, 11.445], [2.19, 10.124, 11.276], [8.463, 2.296, 10.379], [7.784, 0.582, 7.624], [1.443, 4.853, 6.234], [3.001, 4.612, 5.724], [1.757, 4.516, 15.086], [8.394, 4.509, 5.22], [8.338, 4.94, 8.469], [3.43, 1.327, 7.418], [1.965, 6.646, 8.704], [0.536, 7.417, 8.761], [7.972, 8.52, 11.305], [4.382, 4.26, 8.022], [9.505, 4.356, 9.441], [0.031, 8.687, 7.89], [7.431, 8.528, 7.466], [2.435, 9.666, 9.724], [1.868, 3.424, 12.676], [8.158, 9.521, 12.541], [0.649, 3.451, 6.141], [0.347, 5.81, 5.431], [7.332, 9.364, 9.994], [4.195, 2.248, 6.331], [9.213, 5.822, 5.746], [9.158, 5.789, 7.373], [6.878, 3.887, 17.134], [9.852, 1.128, 5.898], [3.062, 9.175, 12.307], [2.135, 2.651, 11.25], [8.248, 0.815, 6.07], [3.086, 7.684, 8.085], [8.273, 8.459, 6.051], [10.147, 2.132, 8.174], [3.581, 8.803, 13.85], [4.396, 3.331, 9.395], [3.798, 1.894, 8.89], [7.091, 2.973, 11.115], [2.243, 8.616, 14.789], [6.158, 3.876, 18.636], [9.184, 1.157, 23.515], [5.261, 9.994, 24.215], [3.505, 2.775, 17.907], [3.987, 2.851, 25.413], [5.46, 6.314, 23.903], [8.758, 4.145, 20.148], [9.57, 8.066, 23.193], [2.325, 4.309, 21.712], [0.962, 5.726, 17.657], [1.946, 1.287, 19.853], [5.203, 6.714, 21.699], [2.88, 7.877, 25.159], [6.106, 2.774, 21.51], [1.092, 4.527, 23.72], [5.354, 2.781, 23.873], [7.814, 1.114, 25.051], [0.423, 6.524, 23.703], [1.106, 4.458, 20.119], [4.786, 8.205, 17.126], [6.713, 0.748, 21.316], [2.64, 4.53, 25.022], [3.441, 9.832, 25.608], [8.892, 3.833, 23.222], [7.35, 6.797, 22.925], [0.022, 2.725, 23.98], [2.392, 0.994, 21.745], [6.06, 8.263, 24.704], [6.909, 6.102, 25.4], [3.847, 4.434, 23.377], [6.375, 4.5, 23.496], [5.586, 0.126, 17.493], [8.774, 9.636, 25.013], [1.186, 8.472, 24.25], [6.919, 8.15, 21.369], [7.983, 1.298, 19.917], [4.532, 9.619, 18.835], [4.832, 2.879, 19.857], [8.035, 7.736, 24.574], [9.83, 5.867, 21.936], [9.183, 2.784, 25.532], [5.075, 0.83, 20.004], [1.509, 2.86, 25.585], [1.611, 6.286, 25.464], [1.164, 0.868, 24.044], [6.102, 8.66, 19.619], [8.059, 5.005, 21.728], [7.634, 6.534, 20.276], [2.934, 9.603, 20.987], [10.272, 9.964, 23.451], [3.914, 7.904, 23.501], [0.514, 10.362, 21.579], [2.246, 4.348, 18.401], [6.198, 0.171, 25.79], [5.907, 9.457, 15.854], [8.073, 9.711, 21.67], [1.03, 2.606, 22.093], [2.578, 9.791, 18.092], [3.478, 7.663, 21.414], [3.979, 3.914, 15.704], [3.669, 7.561, 19.412], [7.946, 4.428, 24.898], [5.56, 9.559, 22.181], [6.478, 1.053, 23.486], [2.076, 6.393, 22.073], [3.633, 5.381, 17.112], [6.708, 2.867, 25.381], [9.339, 6.16, 24.91], [3.864, 1.055, 23.537], [4.065, 6.142, 25.422], [1.101, 9.824, 19.619], [2.74, 1.251, 25.183], [3.507, 2.642, 21.483], [2.825, 2.29, 14.979], [9.781, 7.196, 16.0], [2.289, 7.554, 17.009], [10.145, 2.377, 19.97], [10.392, 0.351, 18.426], [6.636, 6.002, 14.19], [5.622, 6.418, 18.623], [8.829, 5.292, 13.869], [8.005, 8.896, 17.317], [9.558, 9.668, 15.224], [0.683, 10.102, 11.795], [0.126, 2.468, 14.551], [0.165, 8.555, 13.366], [4.598, 4.774, 14.087], [3.269, 5.877, 12.212], [8.025, 0.693, 17.678], [9.991, 5.501, 11.799], [8.433, 0.984, 13.733], [4.513, 9.924, 14.55], [9.918, 4.781, 15.896], [1.845, 1.256, 17.0], [3.676, 4.632, 20.001], [5.802, 3.265, 16.098], [7.153, 0.482, 15.424], [9.979, 6.239, 19.538], [1.064, 6.494, 12.895], [0.775, 3.051, 17.8], [8.305, 3.131, 17.05], [2.707, 1.178, 11.42], [0.802, 7.981, 19.155]]}, "structure_after_r2SCAN": {"cell_angstrom": [10.5, 10.5, 31.0], "elements": "O O O Si O O O Si Si Si O O O O Si O O O O O O O O O O Si Si O O O Si Si O Si O O Si O O O Si Si Si O Si O O Si O O O O O O O O Si O Si O O Si Si O Si O Si Si O Si O O O Hf O O Hf O O Hf O O O Hf O O Hf Hf Hf O O Hf Hf O O O Hf Hf O O O O O O O Hf O Hf Hf Hf O O O O O O O Hf O O Hf O O Hf O Hf O O O Hf Hf O Hf O O O O O O O O Hf Hf O O O Pr Pr O Pr Pr O O O O O Pr O Pr Pr Pr Pr O Pr Pr O O O Pr O O O O O", "tags": "100111011010110110000010100110101110001000001010011100100010110000110111221221111112122221112211212222122111121212221111221121111111212112222121111111111111111111111111111111", "positions_angstrom": [[9.471, 7.834, 11.232], [8.244, 7.063, 5.21], [1.873, 1.411, 7.029], [1.921, 3.402, 14.109], [4.427, 7.862, 13.51], [2.079, 6.152, 10.216], [1.326, 9.439, 7.298], [6.616, 5.954, 10.671], [9.876, 2.779, 9.61], [7.905, 9.722, 8.505], [5.067, 5.864, 10.563], [9.821, 8.393, 6.488], [7.249, 8.49, 15.1], [7.84, 5.948, 16.624], [4.308, 3.884, 6.418], [3.393, 3.736, 10.491], [7.055, 7.246, 11.626], [9.495, 9.501, 8.835], [7.973, 9.884, 5.294], [5.726, 4.216, 5.695], [7.394, 2.097, 5.562], [3.8, 10.243, 7.523], [5.942, 2.982, 9.965], [7.485, 3.846, 7.611], [7.448, 6.008, 9.268], [7.238, 3.66, 5.998], [0.405, 1.994, 6.778], [0.74, 2.883, 10.476], [6.986, 2.201, 12.442], [1.698, 5.361, 7.765], [8.85, 8.679, 15.625], [2.68, 9.256, 8.146], [7.348, 4.624, 11.364], [1.983, 10.377, 11.142], [8.564, 2.314, 10.444], [7.784, 0.582, 7.624], [1.443, 4.853, 6.234], [3.001, 4.612, 5.724], [2.086, 4.826, 14.886], [8.394, 4.509, 5.22], [8.338, 4.94, 8.469], [3.43, 1.327, 7.418], [1.965, 6.646, 8.704], [0.536, 7.417, 8.761], [8.036, 8.6, 11.294], [4.382, 4.26, 8.022], [9.518, 4.363, 9.408], [0.031, 8.687, 7.89], [7.431, 8.528, 7.466], [2.29, 9.801, 9.651], [1.997, 3.711, 12.506], [8.163, 9.61, 12.523], [0.649, 3.451, 6.141], [0.347, 5.81, 5.431], [7.324, 9.381, 9.988], [4.195, 2.248, 6.331], [9.213, 5.822, 5.746], [9.158, 5.789, 7.373], [7.27, 4.439, 17.038], [9.852, 1.128, 5.898], [2.731, 9.269, 12.106], [2.231, 2.832, 11.148], [8.248, 0.815, 6.07], [3.086, 7.684, 8.085], [8.273, 8.459, 6.051], [10.147, 2.132, 8.174], [3.544, 9.198, 13.547], [4.474, 3.307, 9.351], [3.798, 1.894, 8.89], [7.128, 2.996, 11.106], [2.308, 9.131, 14.63], [6.25, 4.686, 18.32], [9.141, 1.989, 22.926], [5.217, 10.825, 23.627], [3.608, 3.539, 17.467], [3.944, 3.683, 24.825], [5.416, 7.146, 23.314], [8.766, 5.03, 19.531], [9.56, 8.88, 22.634], [2.207, 5.151, 21.134], [1.014, 6.522, 17.054], [1.898, 2.011, 19.276], [5.202, 7.609, 21.182], [2.837, 8.708, 24.571], [6.022, 3.521, 21.022], [1.049, 5.359, 23.132], [5.31, 3.613, 23.284], [7.771, 1.946, 24.463], [0.379, 7.355, 23.114], [1.048, 5.277, 19.505], [4.975, 8.94, 16.585], [6.667, 1.546, 20.774], [2.597, 5.362, 24.434], [3.398, 10.663, 25.02], [8.872, 4.695, 22.638], [7.356, 7.619, 22.33], [-0.022, 3.557, 23.391], [2.28, 1.842, 21.212], [6.016, 9.094, 24.116], [6.865, 6.933, 24.812], [3.803, 5.266, 22.789], [6.331, 5.331, 22.908], [5.565, 0.887, 16.772], [8.731, 10.467, 24.425], [1.142, 9.304, 23.662], [6.854, 8.997, 20.831], [8.043, 1.934, 19.456], [4.72, 10.452, 18.277], [4.774, 3.728, 19.38], [7.992, 8.568, 23.986], [9.87, 6.739, 21.285], [9.14, 3.616, 24.944], [5.057, 1.682, 19.388], [1.466, 3.692, 24.997], [1.567, 7.117, 24.876], [1.121, 1.7, 23.456], [6.571, 9.823, 18.93], [8.135, 5.895, 21.134], [7.607, 7.405, 19.693], [2.817, 10.404, 20.619], [10.228, 10.796, 22.863], [3.87, 8.736, 22.913], [0.39, 11.196, 20.985], [2.256, 5.137, 17.873], [6.154, 1.003, 25.202], [5.89, 10.156, 15.16], [7.983, 10.491, 21.423], [0.901, 3.433, 21.479], [2.693, 10.485, 17.702], [3.413, 8.486, 20.853], [4.25, 4.411, 15.488], [4.105, 8.491, 18.92], [7.903, 5.259, 24.31], [5.437, 10.386, 21.507], [6.434, 1.884, 22.898], [2.076, 7.19, 21.572], [3.856, 6.09, 16.691], [6.664, 3.698, 24.793], [9.295, 6.992, 24.322], [3.82, 1.886, 22.949], [4.022, 6.974, 24.834], [1.14, 10.503, 19.184], [2.696, 2.082, 24.595], [3.392, 3.459, 20.915], [3.237, 2.662, 14.734], [9.649, 7.4, 15.033], [2.634, 8.239, 16.772], [10.067, 3.158, 19.258], [10.424, 0.938, 17.891], [7.0, 6.176, 14.118], [5.994, 7.266, 17.974], [8.974, 5.187, 13.515], [8.781, 8.83, 17.268], [9.666, 9.955, 14.979], [0.491, 10.536, 11.7], [0.538, 2.675, 14.492], [0.288, 8.675, 13.234], [4.858, 5.181, 13.8], [3.401, 6.152, 12.194], [8.103, 0.788, 17.417], [10.206, 5.685, 11.524], [8.834, 1.16, 13.351], [4.462, 10.488, 13.843], [10.164, 5.101, 15.523], [1.91, 1.906, 16.674], [3.607, 5.481, 19.493], [6.234, 4.174, 15.77], [7.435, 0.834, 15.086], [9.91, 7.109, 18.8], [1.161, 6.623, 12.858], [0.825, 3.813, 17.303], [8.502, 3.388, 17.057], [2.711, 1.327, 11.361], [1.212, 8.55, 19.04]]}, "notes_on_the_results": {"known_limit": "Where our DFT code holds a lanthanide's 4f shell in the core, it uses pslibrary's PAW files with an added f projector. That projector was set by agreement with VASP, so a repeat in VASP isn't wholly independent. "}, "run_times": ["melt and quench of 2 cells with the learned potential PET-MAD, 64 runs (174 atoms): 2,315 to 6,805 s each on 4 vCPUs (AMD EPYC, Intel Xeon).", "r²SCAN relaxation in our DFT code, 128 runs (174 atoms): 188 to 1,014 s each on 16 vCPUs (AMD EPYC, Intel Xeon).", "HSE06 single point in our DFT code, 4 runs (174 atoms): 614 to 946 s each on 16 vCPUs (AMD EPYC, Intel Xeon)."]}